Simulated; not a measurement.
{"formula": "Ca3Mn2Ge3O12", "space_group": "I4_1/a", "property": "band gap and magnetic moments under pressure", "method": {"name": "r²SCAN+U (U = 1.7 eV on Mn), from cells of slightly less and more volume with the shape and atoms relaxed, at 0 K", "program": "dft", "known_error": "In our tests of r²SCAN on nine mostly stiff crystals without moments, the gap's dE/d ln V was on average 1.0 eV from the measured one and its dE/dP 7 meV per GPa, though a soft crystal's error per GPa can be many times that, and those tests say nothing of a magnet's slopes."}, "notes": ["The remaining notes are on the crystal's structure and ground state.", "In our tests on oxides, the gap in r²SCAN with a U missed measured ones by 0.5 eV on average, and was about as often too wide as too narrow.", "r²SCAN+U can choose the wrong magnetic order, or give one to a crystal that really has none."], "caution": "Some of these results are doubtful; see the notes after them.", "values": {"gap_slope_with_pressure_meV_per_GPa": 5.5, "gap_slope_with_log_volume_eV": -0.74, "least_direct_gap_slope_with_log_volume_eV": -0.8, "log_moment_slope_with_log_volume": 0.19, "hydrostatic_bulk_modulus_GPa": 135}, "structure": {"origin_choice": 2, "cell": {"a": 12.323, "c": 12.368}, "sites": [["Ca", "8e", 0, 0.25, 0.3722], ["Ca", "16f", 0.1251, 0.0027, 0.7503], ["Mn", "8c", 0, 0, 0], ["Mn", "8d", 0, 0, 0.5], ["Ge", "4a", 0, 0.25, 0.125], ["Ge", "4b", 0, 0.25, 0.625], ["Ge", "16f", 0.1251, 0.4962, 0.7583], ["O", "16f", 0.0321, 0.4459, 0.8564], ["O", "16f", 0.0357, 0.0501, 0.3377], ["O", "16f", 0.0482, 0.1492, 0.0358], ["O", "16f", 0.0521, 0.3467, 0.5326], ["O", "16f", 0.1438, 0.0373, 0.5455], ["O", "16f", 0.1623, 0.4696, 0.0599]], "relaxed_in": "r²SCAN+U (U = 1.7 eV on Mn)", "starting_structure": "a measured one from the Crystallography Open Database"}, "ground_state": {"method": "r²SCAN+U", "program": "dft", "energy_above_hull_meV_per_atom": 0, "band_gap_eV": 1.36, "magnetic_order": "antiferromagnetic"}, "notes_on_the_results": {"notes": ["With 2% less and more volume (steps of 0.02 in ln V), and the shape and atoms relaxed, in the same magnetic order, the pressure changes by +2.83 and −2.56 GPa, which is a bulk modulus of 135 GPa. Each 1% of volume changes a by 0.33% and c by 0.35%.", "The r²SCAN+U gap changes by +15 meV when squeezed and by −14 meV when stretched, so dE/d ln V is −0.74 eV and dE/dP is 5.5 meV per GPa.", "The least direct gap changes by +16 meV when squeezed and by −15 meV when stretched, so its dE/d ln V is −0.80 eV and its dE/dP is 5.9 meV per GPa.", "The integral of the spin density's size, which is 0.42 μB per atom, changes by −0.38% when squeezed and by +0.40% when stretched, so d ln m/d ln V is 0.19.", "Its elastic constants didn't settle whether the structure is mechanically stable, and these results are for it with its symmetry kept.", "A slope of under 1 eV in the volume is within the method's error, so even its sign is unsure."]}, "run_times": {"this_property": ["r²SCAN+U relaxation in a fixed cell, 5 runs (80 atoms, 45 k-points, spin-polarised): from 2.8 min (4 steps) to 4.8 min (6 steps) on 16 vCPUs (AMD EPYC), summing to 18 min.", "r²SCAN+U single point with band energies, 3 runs (80 atoms, 45 k-points, bands at 45 k-points, spin-polarised): 2.4 to 3.1 min each on 16 vCPUs (AMD EPYC), summing to 8.6 min.", "Together these used 7.0 vCPU-hours."]}}